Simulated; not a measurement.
{"formula": "CePd2Sn4", "space_group": "Cmcm", "property": "relaxed structure and formation energy", "method": {"name": "r²SCAN", "program": "dft", "known_error": "On alloys and other crystals with few anions or none in our tests, it missed measured formation enthalpies by 0.05 eV per atom and volumes by 1.5% on average."}, "notes": ["A learned potential took the relaxation's first steps, and DFT finished it. No distortion of lower symmetry was looked for, except any that an order of spins or orbitals brings, so the crystal may be unstable against one.", "The values with spin–orbit coupling rest on a further run, with no atom moved and the spins started along c. All the others leave it out.", "The hull is built from a list of measured and predicted phases of these elements, in the same method. Most of those were relaxed by a learned potential and then loosely by DFT, which in a few left the potential's cell as it was.", "In our tests the cohesive energies of 22 transition metals missed by 0.4 eV per atom on average, and a compound carries its elements' errors in proportion.", "The states at the Fermi level are averaged over about 0.1 eV.", "A label such as Sn1 counts that element's sites, in the structure's order.", "The formation energy is relative to fcc Ce, fcc Pd (ferromagnetic in r²SCAN, unlike the real metal; the moments lower that metal by about 10 meV per Pd atom) and grey Sn.", "Our list of phases has no other structure of this formula, so none was compared.", "r²SCAN leaves the 4f electron of trivalent Ce at the Fermi level, which can make an insulator a metal. A partly filled 4f shell has several states in r²SCAN, and a calculation can end in one that is up to 0.1 eV per atom above the lowest. r²SCAN puts grey tin, the reference for Sn, about 0.1 eV per atom too far below white tin, the metal (against the real difference in Mehl et al., arXiv:2010.07168). So a metal's formation energy can be about 0.1 eV too high for each Sn atom, as our fit to measured intermetallics also finds, with a wide scatter. That changes its energy above the hull only where elemental Sn is a competing phase.", "r²SCAN can give a metal moments that are too large, or that the real one lacks, and can choose the wrong order.", "The moment on Ce is the spin alone, without the orbital moment, which opposes the spin and is usually larger."], "caution": "Some of these results are doubtful; see the notes after them.", "structure": {"cell": {"a": 16.461, "b": 6.342, "c": 6.168}, "sites": [["Ce", "4c", 0, 0.2305, 0.25], ["Pd", "8e", 0.171, 0, 0], ["Sn", "8g", 0.0872, 0.722, 0.25], ["Sn", "8g", 0.2013, 0.349, 0.25]], "relaxed_in": "r²SCAN", "before_relaxation": {"source": "a calculated one from the Materials Project", "space_group": "Cmcm", "cell": {"a": 16.682, "b": 6.375, "c": 6.119}, "sites": [["Ce", "4c", 0, 0.2276, 0.25], ["Pd", "8e", 0.1695, 0, 0], ["Sn", "8g", 0.086, 0.7174, 0.25], ["Sn", "8g", 0.2009, 0.35, 0.25]]}}, "values": {"formation_energy_eV_per_atom": -0.591, "energy_above_hull_meV_per_atom": 3, "cohesive_energy_eV_per_atom": 4.19, "band_gap_eV": 0.0, "states_at_fermi_level_per_eV_per_atom": 0.42, "unenhanced_sommerfeld_coefficient_mJ_per_K2_per_mol_of_atoms": 1.0, "density_g_per_cm3": 8.54, "volume_Å3_per_atom": 23.0, "magnetic_order": "ferromagnetic", "kind_of_order_is_decided_in_this_method": false, "net_moment_μB_per_formula_unit": 1.11, "formation_energy_with_spin_orbit_eV_per_atom": -0.587, "band_gap_with_spin_orbit_eV": 0.0, "states_at_fermi_level_with_spin_orbit_per_eV_per_atom": 0.42, "dimensions_of_bonding": 3, "is_polar": false, "nearest_neighbours_Å": {"Pd–Sn": 2.72, "Ce–Sn": 3.4}, "neighbours": {"Ce": "10 Sn at 3.40 to 3.53 Å and 4 Pd at 3.53 Å", "Pd": "6 Sn (2 at 2.72, 2 at 2.74 and 2 at 2.78 Å), 2 Pd at 3.08 Å and 2 Ce at 3.53 Å", "Sn1": "2 Pd at 2.72 Å, 2 Sn at 2.87 and 3.02 Å and 4 Ce (2 at 3.42, 1 at 3.43 and 1 at 3.53 Å)", "Sn2": "4 Pd (2 at 2.74 and 2 at 2.78 Å), 1 Sn at 3.02 Å and 1 Ce at 3.40 Å"}, "lowest_mixture_of_other_formulas": [{"formula": "Ce3Pd4Sn6", "space_group": "Pnma", "share_of_atoms": 0.619, "formation_energy_eV_per_atom": -0.804, "structure_is_from": "the Materials Project"}, {"formula": "PdSn2", "space_group": "Fm-3m", "share_of_atoms": 0.286, "formation_energy_eV_per_atom": -0.338, "structure_is_by_analogy": true}, {"formula": "Sn", "share_of_atoms": 0.095}], "energy_above_that_mixture_meV_per_atom": 3}, "notes_on_the_results": {"notes": ["Another state ties with parallel spins, which are shown by convention.", "The PdSn₂ in the mixture lies 7 meV per atom below a measured form, which is in space group I4_1/acd (COD 1536200).", "The relaxed crystal is itself among the listed phases, one from the Materials Project, and the Materials Project or the COD lists a sample in its space group.", "The magnetic order is undecided, since the lowest states are too close to rank with confidence.", "A distortion to a lower symmetry strains the crystal by up to 0.2% and shifts atoms by up to 0.01 Å, which is averaged out in the structure that is given."]}, "run_times": {"relaxation_and_ground_state": ["r²SCAN single point, 2 runs (14 atoms): 60 s (144 k-points, light settings) and 89 s (36 k-points, spin-polarised) on 4 vCPUs (AMD EPYC).", "r²SCAN single point, 12 runs (spin-polarised): from 55 s (14 atoms, 144 k-points, light settings) to 8.4 min (28 atoms, 144 k-points) on 16 vCPUs, summing to 47 min.", "r²SCAN single point, 4 runs (spin-polarised): from 2.2 min (28 atoms, 96 k-points, light settings) to 71 min (28 atoms, 144 k-points) on 32 vCPUs (AMD EPYC), summing to 90 min.", "r²SCAN relaxation, 2 runs (spin-polarised): 3.6 min (14 atoms, 120 k-points, 6 steps) and 14 min (28 atoms, 72 k-points, 5 steps) on 16 vCPUs (AMD EPYC).", "r²SCAN relaxation, 3 runs (28 atoms, spin-polarised): from 34 min (60 k-points, 5 steps) to 2.3 h (144 k-points, 4 steps) on 32 vCPUs (AMD EPYC), summing to 3.9 h.", "r²SCAN relaxation, with its SCF unconverged, 3 runs (28 atoms, spin-polarised): from 5.1 min (60 k-points) to 45 min (144 k-points) on 16 vCPUs (AMD EPYC), summing to 74 min.", "r²SCAN single point, with its SCF unconverged (28 atoms, 144 k-points, spin-polarised): 14 min on 16 vCPUs (AMD EPYC).", "r²SCAN single point with band energies (14 atoms, 280 k-points, bands at 358 k-points, spin-polarised): 13 min on 16 vCPUs (AMD EPYC).", "r²SCAN single point with band energies (14 atoms, 280 k-points, bands at 358 k-points, spin-polarised): 17 min on 32 vCPUs (AMD EPYC).", "r²SCAN single point with density of states (14 atoms, 75 k-points, 600-point k-mesh for the density of states, spin-polarised): 12 min on 16 vCPUs (AMD EPYC).", "r²SCAN+SOC single point with density of states, with its SCF unconverged (14 atoms, 75 k-points, 600-point k-mesh for the density of states): 22 min on 16 vCPUs (AMD EPYC).", "r²SCAN+SOC single point with density of states (14 atoms, 75 k-points, 600-point k-mesh for the density of states): 53 min on 32 vCPUs (AMD EPYC).", "Together these used 264 vCPU-hours."]}}